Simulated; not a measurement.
{"formula": "PbS2O3", "space_group": "Pbca", "property": "one free layer's structure and bands, and the energy to peel it off the crystal", "method": {"name": "r²SCAN+rVV10, with HSE06 for the gap that is marked so", "program": "dft", "known_error": "In our tests its exfoliation energies lay within the wide scatter of measurements for three crystals and 35% under the one measurement for a fourth, the gaps of 11 monolayers were on average a fifth narrower than tunnelling spectra give on a substrate (which itself narrows them), and the ionisation energies of three dichalcogenides were within 0.15 eV of the usual values on a substrate, so that with the narrow gaps their affinities came out 0.4 to 0.6 eV too large, while wide-gap BN's ionisation energy was 1.5 eV too small. Those tests were all without HSE06."}, "notes": ["X lies along the layer's a, and Y along its b.", "Here k is in the reciprocal vectors of the layer's cell.", "The layer's other figures leave out spin–orbit coupling.", "The layer was relaxed with about 14 Å of vacuum between its images, keeping its symmetry, and wasn't tested for distortions or unstable vibrations. Its cell is converged to about 0.3% by its stress, with any steps made between relaxations in fixed cells.", "The space group and the ground state are the bulk crystal's, as are the sizes of the errors in the later notes, though their warnings about the method hold for the layer too.", "The remaining notes are on the crystal's structure and ground state.", "The gap in r²SCAN+rVV10 is typically 20 to 30% too narrow, by our tests.", "With spin–orbit coupling a gap in r²SCAN+rVV10 is usually too narrow, so it needn't be nearer the real one than the gap without."], "caution": "Some of these results are doubtful; see the notes after them.", "values": {"exfoliation_energy_meV_per_Å2": 34.2, "exfoliation_energy_meV_per_atom": 70, "layer_band_gap_eV": 4.2, "layer_gap_is_direct": null, "layer_least_direct_gap_eV": 4.23, "layer_least_direct_gap_at": "a point 0.7 of the way from Γ to Y", "layer_band_gap_hse06_eV": 4.91, "layer_band_gap_with_spin_orbit_eV": 3.49, "layer_ionisation_energy_eV": 6.62, "layer_electron_affinity_eV": 2.42, "layer_magnetic_order": "none", "layer_thickness_between_outermost_nuclei_Å": 6.71, "layer_strain_when_freed_percent": {"least": -1.0, "greatest": -0.8}, "layer_spacing_in_the_crystal_Å": 8.03, "shortest_contact_between_layers_Å": 3.08}, "structure": {"free_layer": {"layer_group_in_its_standard_setting": "p2_1/b11", "cell": {"a": 6.8, "b": 7.081, "gamma": 90.0}, "columns": ["element", "x", "y", "height_Å"], "atoms": [["Pb", 0.3427, 0.0236, -1.843], ["Pb", 0.8427, 0.4764, -1.843], ["Pb", 0.1573, 0.5236, 1.843], ["Pb", 0.6573, 0.9764, 1.843], ["S", 0.2023, 0.3922, -3.354], ["S", 0.7023, 0.1078, -3.354], ["S", 0.3312, 0.4939, -1.698], ["S", 0.8312, 0.0061, -1.698], ["S", 0.1688, 0.9939, 1.698], ["S", 0.6688, 0.5061, 1.698], ["S", 0.2977, 0.8922, 3.354], ["S", 0.7977, 0.6078, 3.354], ["O", 0.4498, 0.661, -2.015], ["O", 0.9497, 0.839, -2.015], ["O", 0.4589, 0.3454, -1.107], ["O", 0.9589, 0.1546, -1.107], ["O", 0.1706, 0.5398, -0.731], ["O", 0.6706, 0.9602, -0.731], ["O", 0.3294, 0.0398, 0.731], ["O", 0.8294, 0.4602, 0.731], ["O", 0.0411, 0.8454, 1.107], ["O", 0.5411, 0.6546, 1.107], ["O", 0.0502, 0.161, 2.015], ["O", 0.5502, 0.339, 2.015]], "relaxed_in": "r²SCAN+rVV10"}, "bulk_crystal": {"cell": {"a": 6.865, "b": 16.061, "c": 7.136}, "sites": [["Pb", "8c", 0.1592, 0.1203, 0.0199], ["S", "8c", 0.1641, 0.1047, 0.4977], ["S", "8c", 0.2014, 0.7071, 0.3863], ["O", "8c", 0.0355, 0.0698, 0.3518], ["O", "8c", 0.0497, 0.1288, 0.663], ["O", "8c", 0.1768, 0.5462, 0.5446]], "relaxed_in": "r²SCAN+rVV10", "starting_structure": "a calculated one from the Materials Project"}}, "ground_state": {"method": "r²SCAN+rVV10", "program": "dft", "energy_above_hull_meV_per_atom": 81, "magnetic_order": "none"}, "notes_on_the_results": {"notes": ["The layer's gap comes out indirect, with its valence top at a point 0.9 of the way from Γ to Y and its conduction bottom at a point near k = (0.08, 0.2), but by under 0.1 eV, too little for the method to settle.", "In HSE06, by the DFT code, at the same positions and without spin–orbit coupling, the layer's gap is 4.91 eV, direct or nearly so. The crystal's gap in HSE06 is 4.77 eV.", "In the DFT code's r²SCAN+rVV10, the layer's gap is 3.49 eV with spin–orbit coupling and 4.20 eV without.", "The shortest contact between the crystal's layers is Pb–S, which may be partly a chemical bond, unlike those in the van der Waals crystals of our tests.", "The remaining notes are on the crystal's structure and ground state.", "The ground state's band edges weren't searched for again with spin–orbit coupling, so its gap with that may be too wide."]}, "run_times": {"this_property": ["r²SCAN+rVV10 single point, 10 runs: from 7 s (24 atoms, 16 k-points, cell with vacuum) to 36 s (48 atoms, 32 k-points) on 16 vCPUs (AMD EPYC), summing to 3.7 min.", "r²SCAN+rVV10 single point (24 atoms, 9 k-points, cell with vacuum): 43 s on 4 vCPUs (Intel Xeon).", "r²SCAN+rVV10 relaxation in a fixed cell, 4 runs (24 atoms, 16 k-points, cell with vacuum): from 19 s (8 steps) to 29 s (10 steps) on 16 vCPUs (AMD EPYC), summing to 97 s.", "r²SCAN+rVV10 single point with band energies, 6 runs (24 atoms, cell with vacuum): from 18 s (16 k-points, bands at 38 k-points) to 25 s (12 k-points, bands at 38 k-points) on 16 vCPUs (AMD EPYC), summing to 2.2 min.", "HSE06 single point with band energies, 2 runs: 34 s (24 atoms, 9 k-points, bands at 4 k-points, cell with vacuum) and 70 s (48 atoms, 8 k-points, bands at 2 k-points) on 32 vCPUs.", "r²SCAN+rVV10+SOC single point with band energies, 2 runs (24 atoms, 9 k-points, cell with vacuum): 23 s (with a search for the band edges over many further k-points) and 26 s (bands at 15 k-points) on 16 vCPUs (AMD EPYC).", "Together these used 3.2 vCPU-hours."]}}